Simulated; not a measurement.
{"formula": "GaAl3P4", "space_group": "P-43m", "property": "point defect", "of": {"defect": "Ga vacancy"}, "method": {"name": "HSE06 supercell at one k-point, with the atoms relaxed from where r²SCAN left them after a search in PBEsol, and corrected for its size, with r²SCAN's changes of energy in a larger supercell of 96 atoms", "program": "VASP 6.6.1, with our DFT code for the band gap and the permittivities, and pydefect 0.10.1 for the correction", "known_error": "This sort of defect wasn't checked systematically, but donors' levels deeper than 0.1 eV were 0.3 eV from measured ones on average, and anion vacancies' 0.5 eV; those tests had no larger supercell and no relaxation in the hybrid."}, "notes": ["VASP then relaxed the perfect cell and eight of the defect's structures in HSE06, on the same lattice. The perfect cell's atoms hardly moved. The valence-band top is the perfect cell's highest level, moved by r²SCAN's step from its k-point to the true top, and the gap of 2.3 eV is HSE06's by our DFT code.", "At a charge of −1 or above, the vacancy's holes can bond the anions around it in many ways. So further starting structures brought those anions together, or moved one towards the empty site. The most promising new structures, if any, were also relaxed in r²SCAN, and count where it finds them clearly lower. A still lower one isn't ruled out.", "The remaining notes are on the crystal's structure and ground state.", "The gap in r²SCAN is typically 20 to 30% too narrow, by our tests."], "caution": "Some of these results are doubtful; see the notes after them.", "values": {"host_band_gap_eV": 2.31, "stable_charges": [3, 1, -1, -2, -3], "transition_levels": [{"charges": "+3/+1", "above_valence_band_eV": 0.71, "below_conduction_band_eV": 1.61}, {"charges": "+1/-1", "above_valence_band_eV": 1.18, "below_conduction_band_eV": 1.13}, {"charges": "-1/-2", "above_valence_band_eV": 1.25, "below_conduction_band_eV": 1.06}, {"charges": "-2/-3", "above_valence_band_eV": 1.71, "below_conduction_band_eV": 0.6}], "capture_of_a_carrier": {"charge_before": -2, "captures": "hole", "zero_phonon_line_eV": 1.25, "relaxation_energy_eV": 0.26, "mean_phonon_energy_meV": 31, "huang_rhys_factor": 8.3, "classical_barrier_to_nonradiative_capture_eV": 0.95, "emission_peak_if_radiative_eV": 0.99, "emission_width_at_300_K_eV": 0.29}}, "structure": {"cell": {"a": 5.474}, "sites": [["Ga", "1a", 0, 0, 0], ["Al", "3c", 0, 0.5, 0.5], ["P", "4e", 0.2502, 0.2502, 0.2502]], "relaxed_in": "r²SCAN", "starting_structure": "an ordered model of a disordered alloy, made by putting other elements into a structure from the Materials Project or the Crystallography Open Database and relaxing it with the learned potential PET-OMat"}, "ground_state": {"method": "r²SCAN", "program": "our DFT code", "energy_above_hull_meV_per_atom": 3, "magnetic_order": "none"}, "notes_on_the_results": {"notes": ["Charges from +3 to −3 were calculated, in a supercell of 48 atoms whose images lie 9.5 Å apart. There, at one mean-value k-point, away from Γ, VASP relaxed 32 defect structures with PBEsol, and then, with r²SCAN, the best at each charge that the defect held. A relaxation stops, often at its first step in the second functional, once it is predicted to gain under 4 meV more in the first or 8 meV in the second, and that gain is counted. One that runs out of steps may have up to 50 meV left. The size correction (after Kumagai and Oba) uses a static permittivity of 10.0.", "With r²SCAN, VASP also relaxed the states that are stable or nearly so in a larger supercell, of 96 atoms whose images lie 13.4 Å apart, and corrected them likewise. That changed their energies by +0.02 eV at +3, −0.10 eV at +2, −0.20 eV at +1, −0.06 eV at 0, −0.11 eV at −1, −0.11 eV at −2 and −0.04 eV at −3. HSE06 wasn't run in that cell, and its energies at those charges are given the same changes. A still larger cell might move a level by up to as much again, either way.", "As the Fermi level rises through the gap, the defect's charge goes from +3 to +1, then −1, then −2, then −3. (+3/+1) lies 0.71 eV above the valence-band top and 1.61 eV below the conduction-band bottom. It takes more than one electron at once (negative U), and there the charge +2 lies 0.14 eV higher. (+1/−1) lies 1.18 eV above the valence-band top and 1.13 eV below the conduction-band bottom. It takes more than one electron at once (negative U), and there the charge 0 lies 0.37 eV higher. (−1/−2) lies 1.25 eV above the valence-band top and 1.06 eV below the conduction-band bottom. (−2/−3) lies 1.71 eV above the valence-band top and 0.60 eV below the conduction-band bottom.", "Counting from the valence-band top, the study from r²SCAN's energies, in the same gap, has (+3/+1) at 0.67 eV; (+1/−1) at 1.01 eV; (−1/−2) at 1.35 eV; (−2/−3) at 1.74 eV.", "At a charge of −3, its 4 nearest P (at first 2.37 Å away) move about 0.15 Å inwards. At a charge of −2, with one unpaired electron and 67% of the atoms' spin on one P, its 4 nearest P (at first 2.37 Å away) move by up to 0.1 Å outwards and 0.1 Å inwards. At a charge of −1, with two unpaired electrons and 66% of the atoms' spin on two P, its 4 nearest P (at first 2.37 Å away) move by up to 0.1 Å outwards and 0.2 Å inwards. At a charge of +1, one P atom nearby moves 2.4 Å, into the empty site, and then has 3 P at 2.26 Å. At a charge of +3, one P atom nearby moves 2.3 Å, into the empty site, and then has 3 P at 2.25 Å.", "The defect's own relaxation in HSE06 gained 0.01 eV at +3, 0.01 eV at +2, 0.02 eV at +1, 0.01 eV at 0, 0.05 eV at −1, 0.01 eV at −2 and 0.01 eV at −3.", "At a charge of −2 the defect can capture a hole from the valence-band top, which frees 1.25 eV. The atoms then move, by 3.8 amu^½ Å in mass-weighted distance, and give 0.26 eV to phonons, so the emission peaks at 0.99 eV. By the forces that set off that motion, the phonons' mean energy is 31 meV, and so the Huang–Rhys factor is 8.3. That makes the band 0.21 eV wide at half its height in the cold, and 0.29 eV at 300 K. The two states' parabolas cross 0.95 eV up, which is the classical barrier to capture without light. Any error in HSE06's gap passes into these energies. Stiff modes rule the phonons' mean energy, so the Huang–Rhys factor is a lower bound. In our one test, HSE06 put the emission of C in GaN 0.6 eV too low.", "Each charge's spin was chosen at a k-point that splits degenerate levels, and in PBEsol unless another came close there, so a higher one may be the true one. At a charge of +1 and +3 it has in effect become P on Ga's site beside a vacancy of P. No barrier to that change was calculated, so a plain vacancy may persist, with other levels. Only the nearest neighbours are listed, so longer bonds may be left out."]}, "run_times": {"this_property": ["Our DFT code, r²SCAN single point (8 atoms, 54 k-points): 3 s on 4 vCPUs (AMD EPYC 9R45).", "Our DFT code, HSE06 single point with band energies (8 atoms, 54 k-points, bands at 1 k-point): 11 s on 16 vCPUs (AMD EPYC).", "Our DFT code, r²SCAN single point with band energies (8 atoms, 108 k-points, bands at 4 k-points): 4 s on 4 vCPUs (AMD EPYC).", "Our DFT code, r²SCAN DFPT Γ-point phonons, permittivity and Born charges with their ground state (8 atoms, 5×5×5 k-mesh, further k-points of its own for the field's response): 39 s on 4 vCPUs (Intel Xeon 6975P-C).", "pydefect, finite-size charge corrections, 56 runs: 2 to 4 s each on 4 vCPUs, summing to 2.1 min.", "Its runs, timed or not, include those on the perfect crystal, and the semilocal search for the defect's structures."]}}